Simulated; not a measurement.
{"formula": "AgInSiSe4", "space_group": "I-4", "property": "lattice thermal conductivity", "of": {"temperature_K": 600}, "method": {"name": "the phonons' Boltzmann equation with three-phonon, four-phonon and isotope scattering, and wave-like tunnelling between branches, on forces from r²SCAN+rVV10", "program": "The DFT code, phono3py 4.13 and FourPhonon 1.3, with our own scripts for the force constants", "known_error": "In our test of r²SCAN near 300 K on 7 crystals with such strongly damped phonons, it was typically a factor of 1.4 from the measured value, and mostly too low."}, "notes": ["The crystal is taken as perfectly ordered, and any mixing of its elements on one kind of site, as in a solid solution, would usually lower the conductivity, and greatly if their masses differ widely.", "The conductivity is a mean over directions, for the perfect lattice as it is at 0 K, whether or not that survives to this temperature.", "The force constants were fitted to the forces in 206 randomly displaced supercells, with Born charges found by perturbation theory with r²SCAN.", "The strongest bonds set the cubic forces' share, which says little of a loosely held atom.", "The carriers' medians are weighted by the heat that each mode carries, and that of the free path needn't be the product of the other two. These medians follow whichever modes still carry the heat, so more scattering can raise them.", "Branches are counted from the lowest at each wavevector.", "The phonons' mesh has 1,694 wavevectors, and a listed mode's share of the heat is that of all its equivalent wavevectors together. The modes nearest Γ also stand for the longer waves that the mesh misses, so their shares, and those of the lowest frequencies, depend on the mesh. The four-phonon rates are sampled at random, so the lifetime and share of a mode that is scattered mostly that way can be far off.", "Tunnelling between branches is in the conductivity, and is left out of the shares of the heat and of the medians.", "Wavevectors q are in the reciprocal axes of the conventional cell.", "The remaining notes are on the crystal's structure and ground state.", "r²SCAN+rVV10 puts Cu's and Ag's filled d levels too high, so such a compound's gap is typically 0.6 to 1.1 eV too narrow, and can close."], "caution": "Some of these results are doubtful; see the notes after them.", "values": {"conductivity_W_per_m_K": 0.7, "conductivity_by_axis_W_per_m_K": {"a": 0.68, "b": 0.68, "c": 0.75}, "isotopically_pure_conductivity_W_per_m_K": 0.7, "conductivity_in_100_nm_grains_W_per_m_K": 0.56, "conductivity_by_axis_within_one_100_nm_grain_W_per_m_K": {"a": 0.53, "b": 0.53, "c": 0.6}, "frequency_below_which_heat_is_carried_in_100_nm_grains_cm-1": {"50%": 26, "90%": 68}, "percent_of_heat_by_the_lowest_three_branches_in_100_nm_grains": 79, "lattice_thermal_diffusivity_mm2_per_s": 0.46, "isochoric_heat_capacity_MJ_per_m3_K": 1.51, "heat_carriers": {"median_free_path_nm": 21, "median_speed_km_per_s": 1.5, "median_lifetime_ps": 12, "percent_of_heat_capacity_that_carries_half_the_heat": 0.49}, "frequency_below_which_heat_is_carried_cm-1": {"50%": 22, "90%": 62}, "percent_of_heat_by_frequency_cm-1": {"0 to 10": 13, "10 to 20": 30, "20 to 30": 27, "30 to 40": 12, "40 to 50": 4, "50 to 60": 3, "60 to 70": 4, "70 to 80": 2, "over 80": 5}, "percent_of_heat_by_branch": {"1": 39, "2": 25, "3": 20, "4": 2, "5": 3, "6": 5, "7 to 21": 5}, "modes_that_carry_the_most_heat": [{"branch": 1, "at": "q = (1/11, 0, 0)", "equivalent_wavevectors": 4, "frequency_cm-1": 7, "speed_km_per_s": 1.4, "lifetime_ps": 140, "percent_of_heat": 4.9}, {"branch": 3, "at": "q = (1/11, 0, 0)", "equivalent_wavevectors": 4, "frequency_cm-1": 16, "speed_km_per_s": 3.0, "lifetime_ps": 23, "percent_of_heat": 3.6}, {"branch": 2, "at": "q = (1/11, 0, 1/7)", "equivalent_wavevectors": 8, "frequency_cm-1": 13, "speed_km_per_s": 1.9, "lifetime_ps": 34, "percent_of_heat": 3.4}, {"branch": 3, "at": "q = (0, 0, 1/7)", "equivalent_wavevectors": 2, "frequency_cm-1": 14, "speed_km_per_s": 3.1, "lifetime_ps": 46, "percent_of_heat": 3.4}, {"branch": 3, "at": "q = (1/11, 0, 1/7)", "equivalent_wavevectors": 8, "frequency_cm-1": 23, "speed_km_per_s": 3.1, "lifetime_ps": 12, "percent_of_heat": 3.2}, {"branch": 1, "at": "q = (1/11, 1/11, 1/7)", "equivalent_wavevectors": 8, "frequency_cm-1": 11, "speed_km_per_s": 1.6, "lifetime_ps": 47, "percent_of_heat": 2.9}, {"branch": 2, "at": "q = (1/11, 0, 0)", "equivalent_wavevectors": 4, "frequency_cm-1": 10, "speed_km_per_s": 1.9, "lifetime_ps": 45, "percent_of_heat": 2.8}, {"branch": 1, "at": "q = (1/11, 0, 1/7)", "equivalent_wavevectors": 8, "frequency_cm-1": 8, "speed_km_per_s": 1.2, "lifetime_ps": 64, "percent_of_heat": 2.7}], "heat_capacity_weighted_anharmonic_linewidth_percent_of_frequency": 6.5, "that_linewidth_without_four_phonon_scattering_percent": 4.2, "cubic_forces_at_classical_thermal_displacements_percent_of_harmonic": 27, "four_phonon_percent_of_heat_carrying_phonons_scattering": 33, "tunnelling_percent_of_conductivity": 18}, "structure": {"cell": {"a": 6.045, "c": 10.284}, "sites": [["Ag", "2a", 0, 0, 0], ["In", "2b", 0, 0, 0.5], ["Si", "2c", 0, 0.5, 0.25], ["Se", "8g", 0.234, 0.2617, 0.3536]], "relaxed_in": "r²SCAN+rVV10", "starting_structure": "a calculated one from the Alexandria database"}, "ground_state": {"method": "r²SCAN+rVV10", "program": "dft", "energy_above_hull_meV_per_atom": 12, "magnetic_order": "none"}, "notes_on_the_results": {"notes": ["The conductivity would be 46% higher without four-phonon scattering, and unchanged in the relaxation-time approximation.", "Our own correction for the longest sound waves, which phono3py's mesh samples poorly, gives 11% of the conductivity.", "The grains' walls are taken to scatter every phonon. The conductivity in grains includes 0.12 W/(m K) of tunnelling, which was calculated again with the walls' scattering added to the modes' widths. The values by axis within one grain include tunnelling.", "Tunnelling isn't calculated again for the mean values without four-phonon scattering and with one isotope of each element, but is held at 0.12 W/(m K).", "By the fitted force constants, the lowest optical mode at Γ is 43 cm⁻¹, with 53% of its kinetic energy on Se and 39% on Ag; and the lowest mode of the waves that double the cell, at q = (1/2, 0, 1/2), is 31 cm⁻¹, with 48% of its kinetic energy on Se, 27% on Ag and 21% on In. Under 40 cm⁻¹ the fit can be off by tens of cm⁻¹, and can hide a weak instability. A mode can be low because its atoms are heavy, so these shares needn't show which atom is held most loosely.", "At 600 K its phonons are strongly damped. Heat then also shifts their frequencies, which is left out, and can change the value by a third or more.", "A separate calculation of its harmonic spectrum, by frozen waves, found no imaginary mode at its own wavevectors."]}, "run_times": {"this_property": ["Drawing of randomly displaced supercells: 1 s on 4 vCPUs (AMD EPYC).", "r²SCAN+rVV10 single point, 146 runs: from 7 s (28 atoms, 9 k-points) to 23 s (35 atoms, 12 k-points) on 16 vCPUs (AMD EPYC), summing to 28 min.", "r²SCAN+rVV10 single point, 64 runs: from 16 s (21 atoms, 9 k-points) to 26 s (28 atoms, 2×2×2 k-mesh) on 4 vCPUs (AMD EPYC), summing to 22 min.", "r²SCAN DFPT permittivity and Born charges with their ground state (7 atoms, 75 k-points, further k-points of its own for the field's response): 15 s on 16 vCPUs (AMD EPYC).", "phono3py and FourPhonon, phonon Boltzmann transport with three-phonon scattering and randomly sampled four-phonon processes, after a fit of force constants to given forces (7 atoms, 1,694 three-phonon q-points): 5.8 min on 16 vCPUs (AMD EPYC).", "Together these used 11 vCPU-hours."]}}